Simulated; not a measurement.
{"formula": "Hf4MnCo3", "space_group": "Pmmm", "property": "orbital make-up of the electronic states", "method": {"name": "r²SCAN, with Löwdin's projections of the states", "program": "our DFT code", "known_error": "In our tests on 61 crystals, our DFT code and VASP agreed within 0.05 eV on a centre and 1 point on a share nine times in ten, but another choice of orbitals often changes a share by 10 to 60% of itself, and typically moves a centre by 0.1 eV, or by 0.3 for an early metal's d and 0.7 for a metal's p."}, "notes": ["Our DFT code projects the states on free atoms' orbitals, made orthogonal by Löwdin's method, and our own script averages over energy, so counts and shares are approximate.", "A shell's centre is the mean energy of the middle 80% of its filled states, over all its element's atoms, and its marks are the means around their 10% and 90% points. Its count includes its share of the bonds, so a formally empty shell has one too.", "Energies are from the Fermi level, and states are counted down to −12 eV, or −17 for Hf 5d. A shell may have gaps between its marks, so its centre is a mean and needn't be a level. Weight in a distant band can pull a mark far out, and the centre too.", "Densities of states are of both spins, and are converged to about 5%, except beside narrow peaks and in dips. Those at the Fermi level are averaged over about 0.1 eV, so beside a steep edge they take in its tail.", "The rest of the states lies in shells that aren't named, such as most elements' outer s, or in no orbital, as between the atoms. Most metals' empty p shells aren't projected on, so their neighbours' counts and shares take in part of that weight.", "These states are calculated without spin–orbit coupling, which would split Hf 5d.", "The remaining notes are on the crystal's structure and ground state.", "r²SCAN puts the magnetic metals Cr, Fe and Co too low in energy beside many of their compounds, so one that has been made can seem unstable, most of all where that element is among its competing phases.", "r²SCAN can give a metal moments that are too large, or that the real one lacks, and can choose the wrong order."], "structure": {"cell": {"a": 3.157, "b": 4.472, "c": 8.922}, "sites": [["Hf", "1a", 0, 0, 0], ["Hf", "1c", 0, 0, 0.5], ["Hf", "2r", 0, 0.5, 0.2451], ["Mn", "1f", 0.5, 0.5, 0], ["Co", "1h", 0.5, 0.5, 0.5], ["Co", "2s", 0.5, 0, 0.2502]], "relaxed_in": "r²SCAN", "starting_structure": "a calculated one from the Alexandria database"}, "values": {"filled_shells": {"Hf 5d": {"electrons_per_atom": 3.2, "centre_eV": -2.38, "lower_mark_eV": -4.3, "upper_mark_eV": -0.7}, "Mn 3d": {"electrons_per_atom": 6.0, "centre_eV": -1.11, "lower_mark_eV": -2.7, "upper_mark_eV": -0.5}, "Co 3d": {"electrons_per_atom": 7.8, "centre_eV": -2.32, "lower_mark_eV": -3.7, "upper_mark_eV": -1.2}}, "states_at_the_fermi_level_per_eV_per_atom": 0.36, "mean_states_per_eV_per_atom_in_ranges_from_the_fermi_level": {"−1.5 to 0 eV": 1.16, "−0.3 to 0 eV": 0.45, "0 to 0.3 eV": 0.39, "0 to 1.5 eV": 0.64}, "shares_at_the_fermi_level_percent": {"Hf 5d": 43, "Co 3d": 16, "Mn 3d": 15, "the rest": 27}, "states_at_the_fermi_level_per_eV_per_atom_of_its_element": {"Hf 5d": 0.3, "Mn 3d": 0.42, "Co 3d": 0.15}}, "ground_state": {"method": "r²SCAN", "program": "our DFT code", "energy_above_hull_meV_per_atom": 38, "magnetic_order": "ferromagnetic"}, "notes_on_the_results": {"notes": ["Within 1.5 eV of the Fermi level the density of states, per eV and atom and averaged over about 0.1 eV, is highest (1.87) at −1.40 eV. It stays above half of that from −2.98 to −0.48 eV, which reaches beyond those 1.5 eV. Within 1.5 eV of the Fermi level it is lowest (0.34) at +0.05 eV."]}, "run_times": {"this_property": ["Our DFT code, r²SCAN single point with density of states (8 atoms, 352 k-points, 2,520-point k-mesh for the density of states, spin-polarised): 94 s on 16 vCPUs (AMD EPYC)."]}}